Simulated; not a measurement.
{"formula": "Pb2ZrTiO6", "space_group": "I4mm", "property": "surface energy and band edges", "of": {"face": "(2 1 1)", "terminations": ["half a plane of O, with Pb at 0.17 Å and Ti at 0.71 Å beneath it as cut", "half a plane of O, with Zr at 0.52 Å beneath it as cut"]}, "method": {"name": "r²SCAN on a slab", "program": "dft"}, "notes": ["The cut leaves half of one plane on each side, and a face that ends in a whole plane can have very different values.", "The cut breaks 17.9 Pb–O (2.53 to 2.89 Å), 4.5 Ti–O (1.98 to 2.26 Å) and 4.5 Zr–O (2.09 Å) bonds per nm², for the two new faces together.", "The slab's two sides differ, so its energy and stress are their means, and any pair of numbers is in the order of the terminations.", "The slab is bare and stoichiometric. A learned potential (PET-OMat) chose its cut.", "The values leave out spin–orbit coupling.", "The remaining notes are on the crystal's structure and ground state.", "The gap in r²SCAN is typically 20 to 30% too narrow, by our tests."], "caution": "Some of these results are doubtful; see the notes after them.", "values": {"mean_surface_energy_J_per_m2": null, "ionisation_energy_eV": null, "electron_affinity_eV": null}, "structure": {"cell": {"a": 5.679, "c": 8.428}, "sites": [["Pb", "4b", 0, 0.5, 0], ["Zr", "2a", 0, 0, 0.2235], ["Ti", "2a", 0, 0, 0.7208], ["O", "2a", 0, 0, 0.4527], ["O", "2a", 0, 0, 0.9351], ["O", "8c", 0.2427, 0.2427, 0.6829]], "relaxed_in": "r²SCAN", "starting_structure": "an ordered model of a disordered alloy, made by putting other elements into a structure from the Materials Project or the Crystallography Open Database and relaxing it with the learned potential PET-OMat", "slab": {"atoms": 160, "thickness_A": 19.5, "surface_cell": {"a": 5.82, "b": 19.22, "gamma": 87.5}}}, "ground_state": {"method": "r²SCAN", "program": "dft", "energy_above_hull_meV_per_atom": 31, "magnetic_order": "none"}, "notes_on_the_results": {"notes": ["As cut, the slab has an electric field inside, from a polar cut or from charge that passes between its sides, and it wasn't relaxed. Another termination of this face needn't have one. Such a field tilts a slab's levels, and makes its energy depend on its thickness. So its figures are unreliable, and none is given as a value.", "The remaining notes are on the crystal's structure and ground state.", "Another structure of this formula, one from the Materials Project in space group P4mm, lies 10 meV per atom below the crystal."], "on_the_method": {"known_error": "None applies, since it gives no value."}}, "run_times": {"this_property": ["The learned potential PET-OMat, first guess at the structure, which DFT may not use (10 atoms): 10 s on 4 vCPUs (Intel Xeon).", "The learned potential PET-OMat, screening and relaxations of candidate slabs, 5 runs (at most 128 atoms): from 51 s (1 face) to 14 min (13 faces) on 16 vCPUs, summing to 22 min.", "r²SCAN single point, 16 runs: from 18 s (40 atoms, 12 k-points, cell with vacuum) to 12 min (160 atoms, 30 k-points, cell with vacuum) on 16 vCPUs (AMD EPYC), summing to 33 min.", "r²SCAN single point, 9 runs: from 10 s (10 atoms, 108 k-points) to 37 s (30 atoms, 16 k-points, cell with vacuum) on 4 vCPUs (AMD EPYC), summing to 2.9 min.", "r²SCAN relaxation in a fixed cell, 4 runs (cell with vacuum): from 20 s (30 atoms, 9 k-points, 8 steps) to 63 s (60 atoms, 6 k-points, 12 steps) on 16 vCPUs (AMD EPYC), summing to 2.3 min.", "r²SCAN single point with band energies, 2 runs (cell with vacuum): 43 s (50 atoms, 16 k-points, bands at 24 k-points) and 58 s (60 atoms, 12 k-points, bands at 22 k-points) on 16 vCPUs (AMD EPYC).", "r²SCAN single point with band energies (10 atoms, 75 k-points, bands at 1 k-point): 6 s on 4 vCPUs (AMD EPYC).", "HSE06 single point with band energies (10 atoms, 75 k-points, bands at 4 k-points): 24 s on 16 vCPUs (AMD EPYC).", "HSE06 single point, 2 runs (cell with vacuum): 3.6 min (30 atoms, 9 k-points) and 11 min (40 atoms, 6 k-points) on 16 vCPUs (AMD EPYC).", "Together these used 20 vCPU-hours.", "These runs were for 6 cuts of its faces together."]}}